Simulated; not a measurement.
{"film": "Ru", "face": "Ru(0001)", "precursor": "Ru(PF3)5", "co_reactants": ["N2H4"], "about": "A calculated cycle of thermal atomic layer deposition (ALD), in growth on one face of the film itself, so it says nothing of nucleation on another material. Its values are calculated, and use a measurement only where they say so. The precursor and the process may never have been tried, and volatility wasn't calculated. * marks an adsorbed species, (g) a gas and (s) a solid. Formulas show which atoms are joined, and no multiple bonds.", "caveat": "In rev-vdW-DF2's tests of this slab with Cl, CO and an adatom, a finer k-mesh than the energies' moved an energy of adsorption by up to 0.01 eV (0.5%), a wider cell (where the site was the same) by 0.01 eV (0.6%), and more held layers by 0.07 eV (3.3%), where the percentages are of those energies' mean size.", "series": ["Thermal ALD on Ru(0001) with N2H4, in which the metal's precursor changes", "Thermal ALD on Ru(0001) from Ru(PF3)5, in which the co-reactant changes", "Thermal ALD from Ru(PF3)5 and N2H4, in which the film or its face changes"], "conditions": "Ru(PF3)5 at 10 Pa for 2 s, then N2H4 at 100 Pa for 10 s, each followed by 5 s in vacuum.", "method": {"slab": "The slab was cut from the crystal at rev-vdW-DF2's lattice (a = 2.711, c = 4.276 Å), and is 6.4 Å thick, with its lowest 50% of atoms held.", "dft": "Plane-wave PAW DFT in our DFT code. Each adsorbed fragment and each step was calculated alone on a slab about 11 to 14 Å wide. Learned potentials proposed poses and paths, and rev-vdW-DF2 gave the structures and the adsorbates' harmonic vibrations. r²SCAN+rVV10, optB88-vdW and RPBE are single points on those. optB88-vdW is close kin to rev-vdW-DF2, so their agreement shows little. RPBE has no dispersion, and can leave a molecule unbound on those structures, which acts as a false barrier to its landing, so its kinetics means little for bulky precursors.", "network": "The steps were listed by rule: the loss of each ligand, the scissions of small fragments, chosen transfers of H and of ligands, and the ways to volatile products. A step outside that list may be faster. A metal complex or silane that any of our cycles doses is taken only in the pose in which it lands, even where a step makes it on the face. Some have a form that is lower by 0.2 to about 2 eV, so such a step can be far too slow.", "rates": "Harmonic transition-state theory, on the adsorbates' own modes less a saddle's lowest, with those under 50 cm⁻¹ raised to that, and ideal gases with their full entropy. There's no tunnelling, and equivalent paths count once. Diffusion and a molecule's landing in its adsorbed state are assumed to have no barrier. An atom joins or leaves a solid, with no barrier, as a bare adatom. On a flat face a lone one usually lies well above the solid, so the last ligand may leave more easily at a real step or island. A metal atom can also do so with one of the face's O, as at a kink, and in a further run with one halogen. Either can give etching, which may or may not be real. Where DFT's layers of a compound film's own elements, or of Al or Zn, gather into islands, atoms also pass straight between those and the solids, which can speed etching as well as growth, though a step's values are a lone adatom's. Other atoms first have to leave theirs.", "simulation": "Our own mean-field rate equations, with 15 sites a nm² and nothing fitted to measurements, ran from the clean face for up to 100 cycles. Residues can go on building up for thousands, so even a growth that isn't marked as still changing may later fall, or stop. By-products never return, one with a metal, Si or B but no C or H leaves no faster than its vapour pressure in that functional allows (where it isn't also a reactant, and the calculated solids and 100 Pa of O2 can make it up; RPBE's is often many powers of ten above the others', and can give false etching), and the face keeps its structure. In a cycle, residues stay on top and block the face, and a solid that their chemical potentials favour is only noted. The precursor was also run by itself, on the steps that all its cycles on this face share, and once more with its metal's carbides, nitrides, oxides and phosphides free to grow and one atomic layer of the film within reach. Any carbon of its own can also become graphite, with no barrier, in a third such run, and in no other. In those three its own O, and its N except on a nitride, are crowded as its other fragments are. No other solid has a surface of its own, so the model can miss the growth of an oxide that ends a real window. The cycles ended sooner only where they repeated exactly, or were very slow to integrate. Any others are marked as still changing if their deposit varied by over 5% plus 0.005 atoms a nm² in the last 30, unless they swing. A swing's mean can depend on the time steps. Bare foreign adatoms that are under 1e-20 a site name no solid, unless the face also holds islands of them, or bare carbon chains.", "crowding": "A fragment's binding weakens as in DFT's layers of it, or of one with the same two or more atoms other than H, and steeply beyond the densest, which a small cell can make too sharp for a large ligand. Any other, and NH3, is raised by the layer's spreading pressure times its van der Waals footprint, and if it's volatile by at most its binding. Any attraction in DFT's layers is left out, unless single atoms gather into islands. A gas with a calculated vapour pressure counts as volatile above 1e-4 Pa, a sharp switch that can itself start or stop the growth. Only this cycle's own layers lend their curves, so another cycle on this face may crowd the same fragment differently. A molecule that may lie on top of the layer takes almost no room, so one that evaporates slowly can pile up past a layer. A metal complex's saddle is raised as its reactants are, and any other by the mean of its two sides. There are no hydrogen bonds between unlike species, so NH3 and H2O are hindered too much. In 5678 of our rev-vdW-DF2 calculations of a fragment or a saddle in a layer of another, made after this rule was chosen, the mean rise was 0.52 eV, and 0.80 eV by this rule, whose mean error was 0.50 eV (77% of the rises' mean size). 40% of those layers were of O, CO, Cl or F, and 75% on pure metals. A full layer can jam, since a step's products need their whole size in it, which can give a false lack of growth. Growth can be very sensitive to those sizes: making one residue 7% smaller cut one cycle's a hundredfold, and giving fragments that differ only in H their own sizes, in place of one, moved some onsets by over 200 K, in several functionals alike. The model also assumes that H crowds only H, that bare metal atoms crowd only each other, that a co-reactant's own O, N, halogen, Si, B, Al or Zn species crowd only each other (but for O beside a halide or oxide precursor), and that all the rest crowd each other. In DFT's layers those groups do crowd each other. The assumption stands in for a real layer's defects and for reactions on top of it, so the groups' amounts can add up to more than a real face holds. One further run has a single group."}, "checks_against_measurements": ["This model missed our pass mark against published processes (70% of each outcome right, and temperatures within 50 K, better than guessing their median and 75% in order). So did an earlier version, whose cases guided its changes. It ran at its own doses, on flat faces, and is fitted to no case, but wasn't built blind to any. Growth counted, self-limited or not, at any temperature that the paper tried, unless one foreign solid stayed favoured. The figures are rev-vdW-DF2's. Its new cases are too few for a pass. Of 6 processes that grew the metal, it grew it in 3, but all of those are just old cases with one more dose. In 6 that grew an oxide or a nitride, it grew no metal, but nothing else either. For 7 precursors, its temperatures of decomposition were a mean 219 K from the published ones (42% of the absolute temperature; +162 K with its sign), or 120 K (23%; +40 K) if their carbon can become graphite, against 85 K for guessing their median. Many of the published ones are only upper bounds, and one is disputed. On the old cases, which are no test of the changes, it grew the metal in 19 of the 24 that did (RPBE in 4, and rev-vdW-DF2 in 2 if every adsorbate crowds every other), and wrongly in 3 of the 11 that didn't. It was off by 78 K (16%; +58 K) in 18 lowest reported temperatures of growth, against 47 K for guessing, and by 267 K (50%; +255 K) in 8 of decomposition, or 126 K (24%; +37 K) with graphite, against 86 K. Temperatures outside 50 to 650 °C count as those ends, and without graphite 9 of the 15 precursors didn't decompose below 650 °C. Most of the processes that grew the metal burn the ligands of Ru, Rh or Ir, and none confirms the model's growth from a chloride, or of a silicide or an aluminide.", "Against the tabulated enthalpies of 26 whole reactions of 12 precursors (halides, carbonyls and RuO₄), for each molecule of precursor, the mean absolute error was 1.57 eV (47% of the mean size) in rev-vdW-DF2, 1.59 (47%) in r²SCAN+rVV10, 1.94 (57%) in optB88-vdW and 1.76 (52%) in RPBE. Every one was too far uphill in every method, so the methods' spread doesn't show this error. VASP repeated three of them in all but RPBE, and was a further 0.05 to 0.36 eV uphill (2% to 13% of the error). In rev-vdW-DF2, 93 differences between them of over 0.3 eV (5.1 on average) were 15% off, and 95% had the right sign. So rev-vdW-DF2 missed our pass mark (0.5 eV and 15%). For 3 that burn two precursors' ligands, the mean absolute error was 5.53 eV (8.9% of the mean size) in rev-vdW-DF2, 4.46 (7.1%) in r²SCAN+rVV10, 5.67 (9.1%) in optB88-vdW and 4.88 (7.8%) in RPBE. So rev-vdW-DF2 missed our pass mark (the same).", "Against 15 barriers of small molecules on Ru, Rh, Ir and NiAl, derived from measurements (three are those of functionals that match molecular beams, one of them RPBE), the mean absolute error was 0.41 eV (46% of the mean size) in rev-vdW-DF2, 0.50 (55%) in r²SCAN+rVV10, 0.35 (39%) in optB88-vdW and 0.16 (18%) in RPBE. On average rev-vdW-DF2 put the 7 from the gas 0.56 eV (77%) too low, the 5 splittings on the surface 0.29 eV (31%) too low and the 3 recombinations 0.28 eV (22%) too high. In rev-vdW-DF2, 29 differences between them of over 0.2 eV (0.87 on average) were 58% off, and 86% had the right sign. So rev-vdW-DF2 missed our pass mark (0.2 eV and 25%, with differences under 50% off and 85% right in sign). RPBE met it. Trends between faces are barely tested. No measured case had a halogen, a precursor or a large ligand, or was on Mo or a silicide.", "Against 9 binding energies of H, O and small molecules on Ru, Rh and Ir, derived from measurements, the mean absolute error was 0.33 eV (29% of the mean size) in rev-vdW-DF2, 0.49 (43%) in r²SCAN+rVV10, 0.33 (29%) in optB88-vdW and 0.29 (25%) in RPBE. In rev-vdW-DF2, all of them were too strong. RPBE's error is mostly that of NH₃ and two alkanes, which it binds too weakly or not at all. In rev-vdW-DF2, 7 differences between them of over 0.2 eV (0.61 on average) were 25% off, and 100% had the right sign. So rev-vdW-DF2 missed our pass mark (0.2 eV and 25%, with differences under 50% off and 85% right in sign). Trends between faces are barely tested. No measured case had a halogen, a precursor or a large ligand, or was on Mo or a compound."], "this_network": {"fragments": 28, "steps": {"with a saddle": 32, "dropped, since a fragment of theirs falls apart by itself": 1}, "layers": 8}, "how_steps_are_given": "Each functional's list is the reaction energy and the barrier (electronic, in eV), and log10 of the rate constant per second at 200, 300 and 400 °C. All are for the bare face, and count from reactants that lie apart, so crowding changes them. A rate is the constant times each reactant's coverage, and a landing's is for one site at its dose's pressure. The bonds and the prefactor are rev-vdW-DF2's, and the prefactor goes with the electronic barrier at 300 °C. The lists of fastest steps rank only scissions, chosen transfers and desorption, and not additions or most other reverse steps, which may be faster.", "cycle": {"simulation": "rev-vdW-DF2's at 400 °C", "outcome": "no growth of Ru", "route": "A closed route for one unit of film, which doesn't run at any useful rate. It's pieced together from the commonest steps in any of that simulation's cycles, with a preference for taking up a co-reactant and for ordinary by-products.", "net": {"reaction": "Ru(PF3)5(g) + 15/2 N2H4(g) → Ru(s) + 15/2 N2(g) + 5 PH3(g) + 15 HF(g)", "electronic energy, and free energy at 200, 300 and 400 °C with each gas at 1 bar, in eV": {"rev-vdW-DF2": [7.72, -8.27, -11.04, -13.83], "r²SCAN+rVV10": [10.05, -5.94, -8.71, -11.5], "optB88-vdW": [7.49, -8.5, -11.27, -14.06], "RPBE": [3.64, -12.34, -15.11, -17.91]}, "agreement": "The functionals agree on the sign at 300 °C, where they differ by up to 6.40 eV, or 55% of its mean size.", "by_other_methods": {"about": "Enthalpy at 298 K, partly from measurement. The gases and the solid's free atoms are in each method, in Gaussians, with rev-vdW-DF2's vibrations. The atoms condense by their elements' measured enthalpies of sublimation (CRC Handbook, 2000), and a compound forms from its elements in rev-vdW-DF2. It has no spin–orbit coupling, whose lowering of a heavy atom would put deposition further downhill. No rate or simulation uses it. Against the tabulated enthalpies of 12 reductions of gaseous halides and oxides by H₂, the mean absolute error was 0.46 eV (20% of the mean size) in ωB97M-V, 0.55 (23%) in ωB97M(2) and 0.35 (15%) in CCSD(T). So ωB97M-V missed our pass mark (0.5 eV and 15%). On the 26 reactions by which the slabs' methods were checked, the mean absolute error was 0.72 eV (21% of the mean size) in ωB97M-V, 0.85 (25%) in ωB97M(2) and 0.32 (9.4%) in CCSD(T). On the 3 that burn ligands, the mean absolute error was 1.68 eV (2.7% of the mean size) in ωB97M-V, 1.68 (2.7%) in ωB97M(2) and 0.32 (2.1%) in CCSD(T) (on the 1 that gave a value). No scored case had Rh or Ir.", "enthalpy_at_25_°C_eV": {"CCSD(T)": 1.68, "ωB97M-V": 3.89, "ωB97M(2)": 2.88}}}, "doses": [{"dose": "Ru(PF3)5", "sum": "Ru(PF3)5(g) → Ru(s) + 15 F* + 5 P*", "steps": [{"step": "Ru(PF3)5(g) → Ru(PF3)5*", "rev-vdW-DF2": [-0.51, 0.0, 3.5, 2.9, 2.4], "r²SCAN+rVV10": [-0.79, 0.0, 3.5, 3.5, 3.5], "optB88-vdW": [-0.74, 0.0, 3.5, 3.5, 3.5], "RPBE": [0.42, 0.42, -6.3, -5.2, -4.5]}, {"step": "Ru(PF3)5* → Ru(PF3)4* + PF3*", "rev-vdW-DF2": [-2.85, 0.44, 6.7, 7.5, 8.1], "r²SCAN+rVV10": [-3.44, 0.15, 9.8, 10.0, 10.2], "optB88-vdW": [-2.67, 0.4, 7.1, 7.8, 8.3], "RPBE": [-1.14, 1.64, -6.1, -3.1, -1.0], "bonds_at_the_saddle": "Ru–P 2.33 Å", "log10_prefactor": 11.4}, {"step": "Ru(PF3)4* → Ru(PF3)3* + PF3*", "rev-vdW-DF2": [-1.27, 0.03, 11.9, 11.9, 11.9], "r²SCAN+rVV10": [-1.18, 0.01, 12.0, 12.1, 12.1], "optB88-vdW": [-1.29, 0.05, 11.7, 11.7, 11.8], "RPBE": [-1.86, 0.07, 11.4, 11.5, 11.6], "bonds_at_the_saddle": "Ru–P 2.37 Å", "log10_prefactor": 12.2}, {"step": "Ru(PF3)3* → Ru(PF3)2* + PF3*", "rev-vdW-DF2": [-0.15, 0.42, 8.2, 8.9, 9.5], "r²SCAN+rVV10": [-0.29, 0.38, 8.6, 9.3, 9.8], "optB88-vdW": [-0.1, 0.4, 8.3, 9.0, 9.6], "RPBE": [0.03, 0.57, 6.5, 7.5, 8.3], "bonds_at_the_saddle": "Ru–P 3.30 Å", "log10_prefactor": 12.6}, {"step": "Ru(PF3)2* → Ru(PF3)* + PF3*", "rev-vdW-DF2": [-0.6, 8.4, 9.1, 9.6], "r²SCAN+rVV10": [-0.61, 0.47, 7.4, 8.3, 8.9], "optB88-vdW": [-0.58, 0.35, 8.8, 9.4, 9.9], "RPBE": [-0.52, 0.31, 9.1, 9.7, 10.1], "bonds_at_the_saddle": "Ru–P 3.33 Å", "log10_prefactor": 12.5}, {"step": "Ru(PF3)* → Ru* + PF3*", "rev-vdW-DF2": [-0.04, 0.44, 8.1, 8.9, 9.5], "r²SCAN+rVV10": [0.0, 0.52, 7.3, 8.3, 8.9], "optB88-vdW": [-0.04, 0.46, 7.9, 8.8, 9.4], "RPBE": [-0.13, 0.47, 7.9, 8.7, 9.3], "bonds_at_the_saddle": "Ru–F 3.34 Å", "log10_prefactor": 12.8}, {"step": "PF3* → PF2* + F*", "times": "5", "rev-vdW-DF2": [-0.05, 0.91, 3.2, 4.9, 6.1], "r²SCAN+rVV10": [-0.09, 0.92, 3.1, 4.8, 5.9], "optB88-vdW": [-0.01, 0.94, 2.9, 4.6, 5.8], "RPBE": [0.13, 1.07, 1.5, 3.5, 4.9], "bonds_at_the_saddle": "F–P 2.11 Å", "log10_prefactor": 12.9}, {"step": "PF2* → PF* + F*", "times": "5", "rev-vdW-DF2": [-0.2, 0.62, 6.5, 7.6, 8.4], "r²SCAN+rVV10": [-0.28, 0.7, 5.6, 6.9, 7.8], "optB88-vdW": [-0.19, 0.62, 6.5, 7.7, 8.5], "RPBE": [-0.06, 0.73, 5.4, 6.7, 7.6], "bonds_at_the_saddle": "P–F 2.14 Å", "log10_prefactor": 13.1}, {"step": "PF* → F* + P*", "times": "5", "rev-vdW-DF2": [0.04, 0.87, 4.0, 5.6, 6.7], "r²SCAN+rVV10": [-0.04, 0.96, 3.0, 4.8, 6.0], "optB88-vdW": [-0.01, 0.82, 4.6, 6.1, 7.1], "RPBE": [0.21, 0.98, 2.9, 4.7, 5.9], "bonds_at_the_saddle": "F–P 2.16 Å", "log10_prefactor": 13.3}, {"step": "Ru* → Ru(s)", "reaction_energy_eV": {"rev-vdW-DF2": -1.34, "r²SCAN+rVV10": -1.37, "optB88-vdW": -1.26, "RPBE": -1.24}}]}, {"dose": "N2H4", "sum": "15/2 N2H4(g) + 15 F* + 5 P* → 15/2 N2(g) + 5 PH3(g) + 15 HF(g)", "steps": [{"step": "N2H4(g) → N2H4*", "times": "15/2", "rev-vdW-DF2": [-1.74, 0.0, 5.2, 5.1, 5.1], "r²SCAN+rVV10": [-1.91, 0.0, 5.2, 5.1, 5.1], "optB88-vdW": [-1.68, 0.0, 5.2, 5.1, 5.1], "RPBE": [-0.78, 0.0, 5.2, 5.1, 5.1]}, {"step": "N2H4* → NH2NH* + H*", "times": "15/2", "rev-vdW-DF2": [-0.74, 0.86, 6.3, 7.6, 8.4], "r²SCAN+rVV10": [-0.81, 0.93, 5.6, 7.0, 7.9], "optB88-vdW": [-0.68, 0.9, 5.9, 7.2, 8.2], "RPBE": [-0.61, 0.92, 5.7, 7.1, 8.0], "bonds_at_the_saddle": "N–H 1.53 Å", "log10_prefactor": 15.1}, {"step": "NH2NH* → NHNH* + H*", "times": "15/2", "rev-vdW-DF2": [-0.03, 1.23, 3.0, 4.9, 6.3], "r²SCAN+rVV10": [-0.07, 1.34, 1.8, 3.9, 5.4], "optB88-vdW": [0.04, 1.27, 2.6, 4.6, 6.0], "RPBE": [0.05, 1.29, 2.4, 4.4, 5.8], "bonds_at_the_saddle": "N–H 1.52 Å", "log10_prefactor": 15.7}, {"step": "NHNH* → NHN* + H*", "times": "15/2", "rev-vdW-DF2": [-0.15, 1.04, 4.1, 5.7, 6.9], "r²SCAN+rVV10": [-0.22, 1.08, 3.6, 5.4, 6.6], "optB88-vdW": [-0.13, 1.08, 3.7, 5.4, 6.6], "RPBE": [-0.17, 1.03, 4.1, 5.8, 6.9], "bonds_at_the_saddle": "N–H 1.46 Å", "log10_prefactor": 14.8}, {"step": "NHN* → N2* + H*", "times": "15/2", "rev-vdW-DF2": [-0.78, 0.92, 5.7, 7.1, 8.1], "r²SCAN+rVV10": [-0.8, 0.98, 4.9, 6.5, 7.6], "optB88-vdW": [-0.84, 0.93, 5.5, 6.9, 8.0], "RPBE": [-1.08, 0.95, 5.3, 6.8, 7.8], "bonds_at_the_saddle": "N–H 1.45 Å", "log10_prefactor": 15.1}, {"step": "N2* → N2(g)", "times": "15/2", "rev-vdW-DF2": [0.74, 0.74, 8.0, 9.2, 10.1], "r²SCAN+rVV10": [0.84, 0.84, 7.0, 8.4, 9.3], "optB88-vdW": [0.73, 0.73, 8.1, 9.3, 10.2], "RPBE": [0.31, 0.31, 12.6, 13.0, 13.1], "log10_prefactor": 15.8}, {"step": "F* + H* → HF*", "times": "15", "rev-vdW-DF2": [0.79, 1.14, 1.8, 3.9, 5.3], "r²SCAN+rVV10": [0.95, 1.31, 0.1, 2.4, 4.1], "optB88-vdW": [0.78, 1.16, 1.6, 3.7, 5.2], "RPBE": [0.57, 1.05, 2.9, 4.7, 6.1], "bonds_at_the_saddle": "F–H 1.29 Å", "log10_prefactor": 13.9}, {"step": "HF* → HF(g)", "times": "15", "rev-vdW-DF2": [0.22, 0.22, 11.9, 12.2, 12.3], "r²SCAN+rVV10": [0.33, 0.33, 10.7, 11.2, 11.5], "optB88-vdW": [0.23, 0.23, 11.7, 12.0, 12.2], "RPBE": [-0.04, 0.0, 13.0, 13.1, 13.1], "log10_prefactor": 14.1}, {"step": "H* + P* → PH*", "times": "5", "rev-vdW-DF2": [0.6, 0.72, 5.9, 7.3, 8.2], "r²SCAN+rVV10": [0.63, 0.82, 4.9, 6.4, 7.5], "optB88-vdW": [0.57, 0.71, 6.1, 7.4, 8.3], "RPBE": [0.51, 0.65, 6.7, 7.9, 8.8], "bonds_at_the_saddle": "P–H 1.91 Å", "log10_prefactor": 13.6}, {"step": "PH* + H* → PH2*", "times": "5", "rev-vdW-DF2": [0.68, 0.91, 2.8, 4.6, 5.8], "r²SCAN+rVV10": [0.76, 0.99, 2.0, 3.9, 5.2], "optB88-vdW": [0.69, 0.83, 3.6, 5.2, 6.4], "RPBE": [0.66, 0.81, 3.8, 5.4, 6.5], "bonds_at_the_saddle": "P–H 1.45 Å", "log10_prefactor": 12.6}, {"step": "PH2* + H* → PH3*", "times": "5", "rev-vdW-DF2": [1.2, 1.25, -2.1, 0.5, 2.4], "r²SCAN+rVV10": [1.35, 1.39, -3.6, -0.7, 1.4], "optB88-vdW": [0.98, 1.06, -0.1, 2.2, 3.8], "RPBE": [0.95, 1.06, 0.0, 2.3, 3.9], "bonds_at_the_saddle": "P–H 1.44 Å", "log10_prefactor": 11.5}, {"step": "PH3* → PH3(g)", "times": "5", "rev-vdW-DF2": [1.64, 1.64, -1.2, 1.6, 3.6], "r²SCAN+rVV10": [1.85, 1.85, -3.4, -0.2, 2.0], "optB88-vdW": [1.61, 1.61, -0.8, 1.9, 3.8], "RPBE": [1.07, 1.07, 4.9, 6.6, 7.9], "log10_prefactor": 16.0}]}]}, "competing_reactions": {"fastest_steps_of_each_reactant_and_ligand": {"Ru(PF3)5*": [{"step": "Ru(PF3)5* → Ru(PF3)5(g)", "rev-vdW-DF2": [0.51, 0.51, 13.0, 13.1, 13.1], "r²SCAN+rVV10": [0.79, 0.79, 10.0, 11.2, 12.1], "optB88-vdW": [0.74, 0.74, 10.5, 11.6, 12.4], "RPBE": [-0.42, 0.0, 13.0, 13.1, 13.1], "log10_prefactor": 17.5}, {"step": "Ru(PF3)5* → Ru(PF3)4* + PF3*", "values": "as above"}], "N2H4*": [{"step": "N2H4* → 2 NH2*", "rev-vdW-DF2": [-1.65, 0.31, 10.5, 11.0, 11.3], "r²SCAN+rVV10": [-1.76, 0.4, 9.5, 10.2, 10.6], "optB88-vdW": [-1.67, 0.26, 11.0, 11.4, 11.7], "RPBE": [-1.59, 0.29, 10.7, 11.1, 11.4], "bonds_at_the_saddle": "N–N 1.89 Å", "log10_prefactor": 13.7}, {"step": "N2H4* → NH2NH* + H*", "values": "as above"}, {"step": "N2H4* → N2H4(g)", "rev-vdW-DF2": [1.74, 1.74, -0.6, 2.4, 4.5], "r²SCAN+rVV10": [1.91, 1.91, -2.5, 0.9, 3.2], "optB88-vdW": [1.68, 1.68, 0.0, 2.9, 5.0], "RPBE": [0.78, 0.78, 9.5, 10.8, 11.7], "log10_prefactor": 17.7}], "PF3*": [{"step": "PF3* → PF2* + F*", "values": "as above"}, {"step": "PF3* → PF3(g)", "rev-vdW-DF2": [1.81, 1.81, -1.8, 1.3, 3.5], "r²SCAN+rVV10": [2.24, 2.24, -6.4, -2.5, 0.3], "optB88-vdW": [1.8, 1.8, -1.7, 1.5, 3.6], "RPBE": [1.21, 1.21, 4.6, 6.6, 8.0], "log10_prefactor": 17.2}]}, "the_precursor_alone": {"about": "One dose and purge of the precursor on the clean face at 400 °C, in rev-vdW-DF2's simulation.", "gases_given_off_less_taken_up_per_nm2": {"Ru(PF3)5(g)": -0.051}, "left_on_each_nm2": {"F*": 0.75, "P*": 0.24}, "one_of_its_routes": "Ru(PF3)5(g) → Ru(s) + 15 F* + 5 P*", "steps": [{"step": "Ru(PF3)5(g) → Ru(PF3)5*", "values": "as above"}, {"step": "Ru(PF3)5* → Ru(PF3)4* + PF3*", "values": "as above"}, {"step": "Ru(PF3)4* → Ru(PF3)3* + PF3*", "values": "as above"}, {"step": "Ru(PF3)3* → Ru(PF3)2* + PF3*", "values": "as above"}, {"step": "Ru(PF3)2* → Ru(PF3)* + PF3*", "values": "as above"}, {"step": "Ru(PF3)* → Ru* + PF3*", "values": "as above"}, {"step": "PF3* → PF2* + F*", "times": "5", "values": "as above"}, {"step": "PF2* → PF* + F*", "times": "5", "values": "as above"}, {"step": "PF* → F* + P*", "times": "5", "values": "as above"}, {"step": "Ru* → Ru(s)", "values": "as above"}]}, "by_thermodynamics": {"about": "Each reactant's most favourable overall reaction by itself or with the film, whatever its rate, among the calculated solids and this network's gases, by rev-vdW-DF2's free energy at 300 °C.", "Ru(PF3)5": {"reaction": "Ru(PF3)5(g) → Ru(s) + 5 PF3(g)", "electronic energy, and free energy at 200, 300 and 400 °C with each gas at 1 bar, in eV": {"rev-vdW-DF2": [2.3, -1.19, -1.85, -2.49], "r²SCAN+rVV10": [3.52, 0.03, -0.62, -1.26], "optB88-vdW": [2.31, -1.18, -1.83, -2.47], "RPBE": [1.59, -1.9, -2.55, -3.19]}, "agreement": "The functionals agree on the sign at 300 °C, where they differ by up to 1.93 eV, or 113% of its mean size."}, "N2H4": {"reaction": "N2H4(g) → 2 H2(g) + N2(g)", "electronic energy, and free energy at 200, 300 and 400 °C with each gas at 1 bar, in eV": {"rev-vdW-DF2": [-0.21, -1.88, -2.13, -2.38], "r²SCAN+rVV10": [-0.06, -1.73, -1.98, -2.23], "optB88-vdW": [-0.34, -2.0, -2.25, -2.51], "RPBE": [-0.4, -2.07, -2.32, -2.57]}, "agreement": "The functionals agree on the sign at 300 °C, where they differ by up to 0.34 eV, or 16% of its mean size."}}, "decomposition_in_the_gas": {"method": "Single points in Gaussian bases in our DFT code, on PBE0-D3(BJ) structures, for the single steps that a search with the learned potential OrbMol-v2 found likeliest. Saddles have transition-state theory's rates, and bonds that break without one a ceiling, from rejoining at every collision. The rates are for 10 Pa of the vapour in 100 Pa of N2, and are forward ones alone, so less is lost where the products rejoin. Surfaces, chains and routes of several steps aren't counted, and can be far faster. Against 5 measured rates of silanes' and aluminium alkyls' eliminations at high pressure, the rates were off by a mean factor of 18.1 in ωB97M-V, 19.8 in PBE0-D3(BJ) and 86.0 in r²SCAN-D4. As free-energy barriers, in ωB97M-V, 8 differences between them of over 0.2 eV (0.68 on average) were 29% off, and 100% had the right sign. So ωB97M-V missed our pass mark (tenfold, with differences under 50% off and 85% right in sign). No transition metal's rate was checked, nor the slowing at low pressure. These rates aren't in the simulation.", "Ru(PF3)5": {"fastest_at_400_°C": "Ru(PF3)5 → Ru(PF3)4 + PF3", "log10 of a ceiling on the calculated channels' forward rate per second at 200, 300 and 400 °C": {"ωB97M-V": [0.1, 3.6, 5.9], "PBE0-D3(BJ)": [-0.6, 3.0, 5.4], "r²SCAN-D4": [-0.4, 3.1, 5.6], "ωB97M(2)": [-1.1, 2.5, 5.1], "CCSD(T)": [0.0, 3.5, 5.9]}}, "N2H4": {"fastest_at_400_°C": "N2H4 → 2 NH2", "doubts": ["The total lacks N2H4 → NHNH + H2, which has no rate but may be faster."], "log10 of a ceiling on the calculated channels' forward rate per second at 200, 300 and 400 °C": {"ωB97M-V": [-16.7, -11.6, -8.0], "PBE0-D3(BJ)": [-16.1, -11.1, -7.6], "r²SCAN-D4": [-13.5, -9.0, -5.9], "ωB97M(2)": [-16.8, -11.7, -8.1], "CCSD(T)": [-15.6, -10.7, -7.3]}}}}, "simulated_growth": {"about": "Simulated every 25 °C. Growth is the metal's atoms a nm² in the last cycle, and counts from 0.15. It's unlimited, as in chemical vapour deposition, if it's over 30 or if a dose of the precursor by itself still deposits over a quarter as much after 200 to 1,900 s of it, on the shared steps, which lack any traps or routes that this cycle's add. That deposit may then still be changing, by tenfold or more. What one reactant deposits otherwise is named at about that share, and etching is a net loss of the metal. Such rates assume an endless supply of gas. Self-limited growth needn't be saturated, since the cycle may clear the residues that stop a reactant by itself. A window is where growth is self-limited, the metal's share of the deposit is within 9 at.% of the film's, the precursor doesn't go on depositing with its residues, and no foreign solid is named. One is named only if it's favoured at the end of every dose (in unlimited growth, of the precursor's), among the elements and the incomplete set of compounds, nearly all binary, that were calculated. The face also has to hold over one atom a nm² of each of its foreign elements, even if only in whole ligands, so a solid may be favoured within a window too. Of several, the one that gains most for each of its atoms is named, though another may be more stable. All four functionals put every checked deposition from a halide, a carbonyl or RuO4 too far uphill, by about half of its enthalpy's mean size, so a lack of growth, or etching, may be false even where they agree.", "rev-vdW-DF2": {"outcomes": {"50 to 650 °C": "no growth of Ru"}, "°C": [100, 150, 200, 250, 300, 350, 400], "Ru in a cycle": [0, 0, 0, 0, 0, 0, 0], "Ru from the precursor alone": [0, 0, 0, 0, 0, 0, 0.0098], "at_400_°C_where_the_cycles_give_no_growth": {"left_on_each_nm2": {"N*": 6.9, "P*": 1.9}, "most_limiting_step": "The face is still slowly filling with P, of which the doses remove less than they bring."}}, "r²SCAN+rVV10": {"outcomes": {"50 to 650 °C": "no growth of Ru"}, "°C": [100, 150, 200, 250, 300, 350, 400], "Ru in a cycle": [0, 0, 0, 0, 0, 0, 0], "Ru from the precursor alone": [0, 0, 0, 0, 0.005, 0.017, 0.05], "at_400_°C_where_the_cycles_give_no_growth": {"left_on_each_nm2": {"N*": 7.5, "P*": 5.2, "PF*": 0.072}, "most_limiting_step": "The face is still slowly filling with P, of which the doses remove less than they bring."}}, "optB88-vdW": {"outcomes": {"50 to 650 °C": "no growth of Ru"}, "°C": [100, 150, 200, 250, 300, 350, 400], "Ru in a cycle": [0, 0, 0, 0, 0, 0, 0], "Ru from the precursor alone": [0, 0, 0, 0.0085, 0.038, 0.11, 0.23], "still_changing_in_the_last_cycle": "525 to 650 °C", "at_400_°C_where_the_cycles_give_no_growth": {"left_on_each_nm2": {"N*": 6.8, "P*": 4.0}, "most_limiting_step": "The face is still slowly filling with P, of which the doses remove less than they bring."}}, "RPBE": {"outcomes": {"50 to 650 °C": "no growth of Ru"}, "°C": [100, 150, 200, 250, 300, 350, 400], "Ru in a cycle": [0, 0, 0, 0, 0, 0, 0], "Ru from the precursor alone": [0, 0, 0, 0, 0, 0, 0], "at_400_°C_where_the_cycles_give_no_growth": {"left_on_each_nm2": {"N*": 6.0}}}, "rev-vdW-DF2, if every adsorbate crowds every other": {"50 to 650 °C": "no growth of Ru"}}, "one_simulated_cycle": {"about": "Cycle 100 of rev-vdW-DF2's simulation at 400 °C, on each nm². Only the largest amounts are given.", "doses": [{"dose": "Ru(PF3)5", "gases_given_off_less_taken_up": {"N2(g)": 0.15}, "left_after_its_purge": {"N*": 6.6, "P*": 1.9}}, {"dose": "N2H4", "gases_given_off_less_taken_up": {"H2(g)": 270, "N2H4(g)": -140, "N2(g)": 130, "NHNH(g)": 14, "HF(g)": 0.013}, "left_after_its_purge": {"N*": 6.9, "P*": 1.9}}]}, "simulated_window_up_to_400_°C": {"rev-vdW-DF2": "none", "r²SCAN+rVV10": "none", "optB88-vdW": "none", "RPBE": "none", "agreement": "No functional has one.", "rev-vdW-DF2, if every adsorbate crowds every other": "none"}}